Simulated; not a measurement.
{"formula": "TaCrPt6", "space_group": "P4/mmm", "property": "plasma frequency and Fermi velocity", "method": {"name": "r²SCAN", "program": "The DFT code and BoltzTraP2 26.3.1", "known_error": "In our tests on 28 metals, its plasma frequencies missed the measured ones by 13% in the median and were mostly too high, most of all in the magnets Fe and FeSn, at 1.7 and 2.6 times the measured."}, "notes": ["BoltzTraP2 interpolated the bands from 2601 irreducible k-points. The sums over the Fermi surface are at 300 K, without spin–orbit coupling. The plasma frequency is Drude's, unscreened. All electrons are taken to have one mean free path λ, which isn't calculated. Correlations that make electrons heavier are left out.", "These are the figures of the magnetic order that is given, and can change much with that order.", "The remaining notes are on the crystal's structure and ground state.", "r²SCAN can give a metal moments that are too large, or that the real one lacks, and can choose the wrong order."], "values": {"plasma_frequency_eV": 3.52, "rms_fermi_velocity_1e5_m_per_s": 3.5, "resistivity_times_mean_free_path_1e-16_ohm_m2": 15.9, "lowest_plasma_frequency_eV": 3.14, "highest_plasma_frequency_eV": 3.69, "resistivity_times_mean_free_path_along_best_axis_1e-16_ohm_m2": 14.7, "resistivity_times_mean_free_path_along_worst_axis_1e-16_ohm_m2": 19.1, "spin_polarisation_of_current_percent": 15}, "structure": {"cell": {"a": 3.947, "c": 7.859}, "sites": [["Ta", "1a", 0, 0, 0], ["Cr", "1b", 0, 0, 0.5], ["Pt", "1c", 0.5, 0.5, 0], ["Pt", "1d", 0.5, 0.5, 0.5], ["Pt", "4i", 0, 0.5, 0.2459]], "relaxed_in": "r²SCAN", "starting_structure": "a calculated one from the Alexandria database"}, "ground_state": {"method": "r²SCAN", "program": "dft", "energy_above_hull_meV_per_atom": 0, "magnetic_order": "ferromagnetic"}, "notes_on_the_results": {"notes": ["The plasma frequency is 3.69 eV in the ab plane and 3.14 along c, with a root mean square of 3.52.", "The resistivity times λ is 14.7 × 10⁻¹⁶ Ω m² in the ab plane and 19.1 along c, with a harmonic mean of 15.9.", "The mean plasma frequency is 2.67 eV for the majority spin and 2.29 eV for the minority spin, which add in squares. In these sums the two spins have 0.43 and 0.17 states per eV and atom, with root-mean-square velocities of 3.13 and 4.29 × 10⁵ m/s. With one relaxation time, the current's spin polarisation is 15%, in favour of the majority spin."]}, "run_times": {"this_property": ["r²SCAN single point with band energies, 14 runs (8 atoms, 784 k-points, spin-polarised): from 15 s (bands at 72 k-points) to 28 s (bands at 320 k-points) on 16 vCPUs (AMD EPYC), summing to 5.1 min.", "BoltzTraP2, band interpolation and Boltzmann transport, 5 runs (8 atoms): from 13 s (17 bands, 72 irreducible k-points) to 62 s (17 bands, 2,601 irreducible k-points) on 4 vCPUs (AMD EPYC), summing to 2.2 min.", "Together these used 91 vCPU-minutes."]}}